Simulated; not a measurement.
{"formula": "BaPb2SnS4", "space_group": "Imma", "property": "orbital make-up of the electronic states", "method": {"name": "r²SCAN+rVV10, with Löwdin's projections of the states", "program": "our DFT code", "known_error": "In our tests on 61 crystals, our DFT code and VASP agreed within 0.05 eV on a centre and 1 point on a share nine times in ten, but another choice of orbitals often changes a share by 10 to 60% of itself, and typically moves a centre by 0.1 eV, or by 0.3 for an early metal's d and 0.7 for a metal's p."}, "notes": ["Our DFT code projects the states on free atoms' orbitals, made orthogonal by Löwdin's method, and our own script averages over energy, so counts and shares are approximate.", "A shell's centre is the mean energy of the middle 80% of its filled states, over all its element's atoms, and its marks are the means around their 10% and 90% points. Its count includes its share of the bonds, so a formally empty shell has one too.", "Energies are from the valence-band top, and states are counted down to −17 eV. A shell may have gaps between its marks, so its centre is a mean and needn't be a level. Weight in a distant band can pull a mark far out, and the centre too.", "The shares of the highest filled and the lowest empty state are means over any states that are degenerate with them. Those within 0.3 eV can differ, since a flatter band nearby can outweigh that state.", "The rest of the states lies in shells that aren't named, such as most elements' outer s, or in no orbital, as between the atoms. Most metals' empty p shells aren't projected on, so their neighbours' counts and shares take in part of that weight.", "The empty d shell of Ba is projected on for the shares, and not for the counts.", "The d shell of Ba is wide enough to take in part of the neighbours' states, so its weight in the filled states can be too high.", "These states are calculated without spin–orbit coupling, which would split Ba 5p, Pb 6p and Sn 5p, and could mix or swap the make-up of the band edges.", "The remaining notes are on the crystal's structure and ground state.", "The ground state's two gaps alone don't show whether spin–orbit coupling has inverted the bands.", "Without spin–orbit coupling, the gap in r²SCAN+rVV10 of a compound of Pb, Bi or Po can be far wider than the real one, as it is in PbTe and Bi₂Te₃.", "With spin–orbit coupling a gap in r²SCAN+rVV10 is usually too narrow, unless the bands are inverted, so it needn't be nearer the real one than the gap without."], "structure": {"cell": {"a": 8.527, "b": 8.526, "c": 12.041}, "sites": [["Ba", "4a", 0, 0, 0], ["Pb", "4b", 0, 0, 0.5], ["Pb", "4c", 0.25, 0.25, 0.25], ["Sn", "4d", 0.25, 0.25, 0.75], ["S", "8h", 0, 0.0052, 0.7455], ["S", "8i", 0.2409, 0.25, 0.503]], "relaxed_in": "r²SCAN+rVV10", "starting_structure": "a calculated one from the Alexandria database"}, "values": {"filled_shells": {"Ba 5p": {"electrons_per_atom": 6.0, "centre_eV": -12.77, "lower_mark_eV": -13.8, "upper_mark_eV": -11.4}, "Pb 6s": {"electrons_per_atom": 2.0, "centre_eV": -7.52, "lower_mark_eV": -9.6, "upper_mark_eV": -1.6}, "Pb 6p": {"electrons_per_atom": 1.5, "centre_eV": null, "lower_mark_eV": null, "upper_mark_eV": -1.9}, "Sn 5s": {"electrons_per_atom": 1.9, "centre_eV": -5.86, "lower_mark_eV": -8.5, "upper_mark_eV": -0.9}, "Sn 5p": {"electrons_per_atom": 1.6, "centre_eV": null, "lower_mark_eV": null, "upper_mark_eV": -2.1}, "S 3p": {"electrons_per_atom": 4.9, "centre_eV": -2.71, "lower_mark_eV": -5.3, "upper_mark_eV": -1.2}}, "shares_within_0.3_eV_of_the_valence_band_top_percent": {"S 3p": 50, "Sn 5s": 21, "Pb 6s": 11, "Ba 5d": 6, "Pb 6p": 6, "Sn 5p": 4, "the rest": 3}, "shares_within_0.3_eV_of_the_conduction_band_bottom_percent": {"Pb 6p": 39, "Sn 5p": 35, "S 3p": 6, "Sn 5s": 1, "the rest": 19}, "shares_of_the_highest_filled_state_percent": {"S 3p": 57, "Sn 5s": 24, "Pb 6s": 12, "Ba 5d": 7, "the rest": 1}, "shares_of_the_lowest_empty_state_percent": {"Pb 6p": 43, "Sn 5p": 35, "the rest": 21}}, "ground_state": {"method": "r²SCAN+rVV10", "program": "our DFT code", "energy_above_hull_meV_per_atom": 73, "magnetic_order": "none"}, "notes_on_the_results": {"notes": ["Part of Pb 6p lies far down, among the s bands, which pull its lower mark down to −12.8 eV, and can pull its centre too, which comes out at −4.48 eV, so neither is given as a value.", "Part of Sn 5p lies far down, among the s bands, which pull its lower mark down to −12.6 eV, and can pull its centre too, which comes out at −4.35 eV, so neither is given as a value.", "The highest energy at which Ba 5p holds most of the states is −12.14 eV, with no empty range between that and the next filled states."]}, "run_times": {"this_property": ["Our DFT code, r²SCAN+rVV10 single point with density of states, 2 runs (16 atoms, 5×5×5 k-mesh, 9×9×9 k-mesh for the density of states): 56 to 63 s each on 16 vCPUs (Intel Xeon).", "Of these, the runs added for the analysis of the shells (methods run: r²SCAN+rVV10) used 15 vCPU-minutes.", "Of these, the runs added for the analysis of the band edges (methods run: r²SCAN+rVV10) used 17 vCPU-minutes.", "A calculation may also rest on runs that weren't added for it."]}}